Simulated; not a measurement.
{"formula": "Sc2InAlC", "space_group": "P4/mmm", "property": "plasma frequency and Fermi velocity", "method": {"name": "r²SCAN", "program": "The DFT code and BoltzTraP2 26.3.1", "known_error": "In our tests on 28 metals, its plasma frequencies missed the measured ones by 13% in the median and were mostly too high, most of all in the magnets Fe and FeSn, at 1.7 and 2.6 times the measured."}, "notes": ["BoltzTraP2 interpolated the bands from 548 irreducible k-points. The sums over the Fermi surface are at 300 K, without spin–orbit coupling. The plasma frequency is Drude's, unscreened. All electrons are taken to have one mean free path λ, which isn't calculated. Correlations that make electrons heavier are left out."], "values": {"plasma_frequency_eV": 2.32, "rms_fermi_velocity_1e5_m_per_s": 5.4, "resistivity_times_mean_free_path_1e-16_ohm_m2": 52.3, "lowest_plasma_frequency_eV": 2.31, "highest_plasma_frequency_eV": 2.32, "resistivity_times_mean_free_path_along_best_axis_1e-16_ohm_m2": 49.4, "resistivity_times_mean_free_path_along_worst_axis_1e-16_ohm_m2": 53.9}, "structure": {"cell": {"a": 4.606, "c": 4.008}, "sites": [["Sc", "2e", 0, 0.5, 0.5], ["In", "1a", 0, 0, 0], ["Al", "1c", 0.5, 0.5, 0], ["C", "1d", 0.5, 0.5, 0.5]], "relaxed_in": "r²SCAN", "starting_structure": "a calculated one from the Alexandria database"}, "ground_state": {"method": "r²SCAN", "program": "dft", "energy_above_hull_meV_per_atom": 55, "magnetic_order": "none"}, "notes_on_the_results": {"notes": ["The plasma frequency is 2.32 eV in the ab plane and 2.31 along c, with a root mean square of 2.32. On their own k-mesh, these sums have 0.12 states per eV and atom at the Fermi level.", "The resistivity times λ is 53.9 × 10⁻¹⁶ Ω m² in the ab plane and 49.4 along c, with a harmonic mean of 52.3."]}, "run_times": {"this_property": ["r²SCAN single point with band energies, 4 runs (5 atoms, 500 k-points): from 8 s (bands at 90 k-points) to 13 s (bands at 320 k-points) on 4 vCPUs (AMD EPYC), summing to 43 s.", "r²SCAN single point with band energies (5 atoms, 500 k-points, bands at 548 k-points): 7 s on 16 vCPUs (AMD EPYC).", "BoltzTraP2, band interpolation and Boltzmann transport, 3 runs (5 atoms, 3 bands): from 5 s (548 irreducible k-points) to 7 s (231 irreducible k-points) on 4 vCPUs (AMD EPYC), summing to 18 s.", "Together these used 5.9 vCPU-minutes."]}}